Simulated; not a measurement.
{"formula": "Rb2PtCl6", "space_group": "Fm-3m", "property": "Bader charges", "method": {"name": "r²SCAN+rVV10, with Bader's analysis of the density", "program": "our DFT code", "known_error": "In our tests on over 100 crystals, our DFT code's and VASP's mean charges of an element differed by 0.01 e in the median, and by about 0.3 e at most, in perchlorates, where our DFT code's match a calculation with all the electrons."}, "notes": ["A Bader charge is not an oxidation state: in a salt it's usually smaller, and in an alloy it also counts how the atoms share the space.", "Our own script averages the atoms' charges, and gives any maximum of the density on a bond between two like atoms of a non-metal or metalloid to those atoms.", "The values leave out spin–orbit coupling.", "The remaining notes are on the crystal's structure and ground state.", "In our tests on compounds of Rh, Ir, Pd, Pt or Au with oxygen or a halogen, the gap in r²SCAN+rVV10 was typically 30 to 50% narrower than HSE06's, which may itself be too wide.", "With spin–orbit coupling a gap in r²SCAN+rVV10 is usually too narrow, so it needn't be nearer the real one than the gap without."], "values": {"mean_charges_e": {"Rb": 0.87, "Pt": 1.07, "Cl": -0.47}, "mean_basin_volumes_Å3": {"Rb": 26.2, "Pt": 14.1, "Cl": 28.3}}, "structure": {"cell": {"a": 9.824}, "sites": [["Rb", "8c", 0.25, 0.25, 0.25], ["Pt", "4a", 0, 0, 0], ["Cl", "24e", 0.2374, 0, 0]], "relaxed_in": "r²SCAN+rVV10", "starting_structure": "a measured one from the Crystallography Open Database"}, "ground_state": {"method": "r²SCAN+rVV10", "program": "our DFT code", "energy_above_hull_meV_per_atom": 0, "magnetic_order": "none"}, "run_times": {"this_property": ["Our DFT code, r²SCAN+rVV10 single point with Bader charges (9 atoms, 6×6×6 k-mesh): 13 s on 4 vCPUs (AMD EPYC)."]}}